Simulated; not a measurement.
{"formula": "K3CeU3S8", "space_group": "R-3m", "property": "a calculation that gave no result", "of": {"calculation": "a calculation of field gradients", "settings": {"element": "K", "spin_orbit": false}}, "method": {"name": "a calculation of field gradients, for the crystal as relaxed in r²SCAN+rVV10", "program": "dft"}, "notes": ["The remaining notes are on the crystal's structure and ground state.", "r²SCAN leaves the 4f electron of trivalent Ce at the Fermi level, which can make an insulator a metal. A partly filled 4f shell has several states in r²SCAN, and a calculation can end in one that is up to 0.1 eV per atom above the lowest.", "A partly filled 5f shell has several states in r²SCAN, and a calculation can end in one that is up to 0.1 eV per atom above the lowest, with another gap and another ranking of the magnetic orders.", "The ground state's moments on uranium are the spins alone, without the orbital moments that spin–orbit coupling brings. The real moments on uranium, and their order, may be quite different, or they may vanish.", "r²SCAN puts the filled 5f levels of uranium too high and the empty ones too low, which can close a gap, and then makes its magnetic order unreliable.", "r²SCAN+rVV10 can give a metal moments that are too large, or that the real one lacks, and can choose the wrong order."], "caution": "The crystal's structure or ground state is in some doubt; see the notes after the results.", "structure": {"cell": {"a": 8.232, "c": 21.885}, "sites": [["K", "9d", 0.5, 0, 0.5], ["Ce", "3a", 0, 0, 0], ["U", "9e", 0.5, 0, 0], ["S", "6c", 0, 0, 0.2648], ["S", "18h", 0.1634, 0.8366, 0.5988]], "relaxed_in": "r²SCAN+rVV10", "starting_structure": "a calculated one from the Alexandria database"}, "ground_state": {"method": "r²SCAN+rVV10", "program": "dft", "energy_above_hull_meV_per_atom": 35, "magnetic_order": "ferromagnetic", "kind_of_order_is_decided_in_this_method": false}, "notes_on_the_results": {"notes": ["The electrons settled in another state when they were calculated again.", "The remaining notes are on the crystal's structure and ground state.", "The magnetic order is undecided, since an order that lay near or below parallel spins in rougher runs has no final run on this structure.", "A distortion to a lower symmetry strains the crystal by up to 0.2%, which is averaged out in the structure that is given."]}, "run_times": {"this_calculation": ["r²SCAN+rVV10 single point with electric field gradients, with its SCF unconverged, 6 runs (15 atoms, 8×8×8 k-mesh, spin-polarised): 9.6 to 37 min each on 16 vCPUs (Intel Xeon), summing to 1.8 h.", "r²SCAN+rVV10 single point with electric field gradients, 3 runs (15 atoms, 8×8×8 k-mesh, spin-polarised): 15 to 24 min each on 32 vCPUs (Intel Xeon), summing to 57 min.", "Together these used 59 vCPU-hours."]}}